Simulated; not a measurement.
{"formula": "Rb2PdSb2", "space_group": "Cmcm", "property": "Mössbauer parameters", "of": {"nucleus": "121Sb"}, "method": {"name": "r²SCAN+rVV10", "program": "dft", "known_error": "In our tests its isomer shifts missed 16 measured ones by 0.5 mm/s on average, and its quadrupole couplings missed 83 measured ones of various elements, three of them Sb's, by 10% in the median."}, "notes": ["The parameters are for atoms at rest. Velocities are for the γ ray of 37.13 keV. The coupling is eQVzz, for the ground level's tabulated quadrupole moment Q of −543 mb (Stone, IAEA, INDC(NDS)-0833, 2021).", "The isomer shift is against InSb, from the density at the nucleus by a straight line that is fitted to the measured shifts of 16 sites. In our tests that line put InSb itself at +0.47 mm/s, and not at zero. How well it ranks similar crystals hasn't been tested.", "Spin–orbit coupling is left out, which can move the gradients at and beside Sb. In our tests it moved some heavy elements' by next to nothing, and Bi's in Bi₂Se₃ by over half.", "The remaining notes are on the crystal's structure and ground state.", "Without spin–orbit coupling, a narrow gap in r²SCAN+rVV10 of a compound of Sb, Te, Hg or Tl can be too wide as well as too narrow."], "values": {"sites": {"Sb": {"isomer_shift_mm_per_s": -0.01, "quadrupole_coupling_mm_per_s": -10.01, "Vzz_1e21_V_per_m2": 22.8, "asymmetry": 0.06, "Vzz_axis": "at 73° to its shortest bond (to Pd)"}}}, "structure": {"cell": {"a": 7.161, "b": 14.882, "c": 6.51}, "sites": [["Rb", "4c", 0, 0.1972, 0.25], ["Rb", "4c", 0, 0.599, 0.25], ["Pd", "4a", 0, 0, 0], ["Sb", "8g", 0.1959, 0.8939, 0.25]], "relaxed_in": "r²SCAN+rVV10", "starting_structure": "a calculated one, made by putting other elements into a structure from the Materials Project or the Crystallography Open Database and relaxing it with the learned potential PET-OMat"}, "ground_state": {"method": "r²SCAN+rVV10", "program": "dft", "energy_above_hull_meV_per_atom": 0, "magnetic_order": "none"}, "notes_on_the_results": {"notes": ["By Löwdin's projections, Sb's valence shell holds 1.71 s and 3.85 p electrons, of which the p orbital along the axis of Vzz holds 1.08 electrons, and the two across it 1.39 each on average. These counts move charge from anions to cations, so they compare only between sites with like neighbours, and to about 0.03 electron. In our tests such counts followed large changes of a gradient, but not always those of about 10%. In a few test crystals an s electron was worth about −19 mm/s of shift, and a p electron +1."]}, "run_times": {"this_property": ["r²SCAN+rVV10 single point with electric field gradients (10 atoms, 120 k-points): 25 s on 4 vCPUs (Intel Xeon).", "r²SCAN+rVV10 single point (10 atoms, 120 k-points): 37 s on 4 vCPUs (Intel Xeon).", "Together these used 4.1 vCPU-minutes."]}}